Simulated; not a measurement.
{"formula": "Ca2GaNbO6", "space_group": "C2/m", "property": "surface energy and band edges", "of": {"face": "(0 0 1)", "termination": "half a plane of Ga, with 2 O at 0.90 Å beneath it as cut"}, "method": {"name": "r²SCAN on a slab", "program": "dft"}, "notes": ["The cut leaves half of one plane on each side, and a face that ends in a whole plane can have very different values.", "The slab is bare and stoichiometric. A learned potential (PET-OMat) chose its cut and starting positions, from which r²SCAN relaxed it, with its middle held.", "The remaining notes are on the crystal's structure and ground state.", "In a wide-gap oxide of Ti, V, Nb, Ta, Mo or W, the gap in r²SCAN is typically 0 to 15% below the measured edge of absorption, by our tests."], "caution": "Some of these results are doubtful; see the notes after them.", "structure": {"cell": {"a": 9.423, "b": 5.478, "c": 5.475, "beta": 125.27}, "sites": [["Ca", "4i", 0.2511, 0, 0.7659], ["Ga", "2a", 0, 0, 0], ["Nb", "2d", 0, 0.5, 0.5], ["O", "4i", 0.2507, 0, 0.3411], ["O", "8j", 0.0492, 0.2491, 0.7998]], "relaxed_in": "r²SCAN", "starting_structure": "a calculated one from the Alexandria database", "slab": {"atoms": 100, "thickness_A": 22.3, "surface_cell": {"a": 5.45, "b": 9.47, "gamma": 90.3}}}, "values": {"surface_energy_J_per_m2": null, "ionisation_energy_eV": null, "electron_affinity_eV": null}, "ground_state": {"method": "r²SCAN", "program": "dft", "energy_above_hull_meV_per_atom": 18, "magnetic_order": "none"}, "notes_on_the_results": {"notes": ["More than 3.5 Å below the face, neighbouring atoms move 0.6 Å against each other as the slab relaxes, so it may no longer be a piece of this crystal. So its figures are unreliable, and none is given as a value.", "The cut breaks 15.5 Ca–O (2.43 Å) and 11.6 Ga–O (1.97 to 1.99 Å) bonds per nm², for the two new faces together."], "on_the_method": {"known_error": "None applies, since it gives no value."}}, "run_times": {"this_property": ["The learned potential PET-OMat, first guess at the structure, which DFT may not use (10 atoms): 12 s on 4 vCPUs (Intel Xeon).", "The learned potential PET-OMat, screening and relaxations of candidate slabs, 3 runs (at most 128 atoms): from 2.0 min (1 face) to 9.2 min (12 faces) on 16 vCPUs, summing to 14 min.", "r²SCAN relaxation in a fixed cell, 8 runs (cell with vacuum): from 24 s (40 atoms, 9 k-points, 6 steps) to 64 s (60 atoms, 6 k-points, 6 steps) on 16 vCPUs (AMD EPYC), summing to 5.3 min.", "r²SCAN single point, 12 runs: from 6 s (20 atoms, 72 k-points) to 60 s (100 atoms, 12 k-points, cell with vacuum) on 16 vCPUs (AMD EPYC), summing to 5.0 min.", "r²SCAN single point, 2 runs: 10 s (10 atoms, 108 k-points) and 32 s (40 atoms, 6 k-points, cell with vacuum) on 4 vCPUs (AMD EPYC).", "r²SCAN single point with band energies, 4 runs (12 k-points, cell with vacuum): from 52 s (60 atoms, bands at 29 k-points) to 2.2 min (100 atoms, bands at 22 k-points) on 16 vCPUs (AMD EPYC), summing to 6.1 min.", "r²SCAN single point with band energies, 2 runs (10 atoms, bands at 1 k-point): 4 s (48 k-points) and 4 s (4×4×4 k-mesh) on 4 vCPUs (AMD EPYC).", "HSE06 single point with band energies (10 atoms, 48 k-points, bands at 5 k-points): 14 s on 16 vCPUs (AMD EPYC).", "HSE06 single point, 3 runs (6 k-points, cell with vacuum): from 44 s (40 atoms) to 1.8 min (60 atoms) on 16 vCPUs, summing to 3.5 min.", "Together these used 9.3 vCPU-hours.", "These runs were for 4 cuts of its faces together."]}}